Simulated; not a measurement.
{"formula": "RbNH2SO3", "space_group": "Pbca", "property": "band gap", "method": {"name": "HSE06, without phonons or spin–orbit coupling, but for the values that name the coupling", "program": "dft"}, "notes": ["HSE06's band edges were sought on its k-mesh, at points where the ground state's bands lie at or near their edges, and where its own levels pointed to a narrower gap. So a place that symmetry doesn't fix is usually taken from those bands, and is only rough.", "Coordinates of k are in the reciprocal axes of the conventional cell."], "structure": {"cell": {"a": 7.396, "b": 7.793, "c": 14.524}, "sites": [["Rb", "8c", 0.1294, 0.1433, 0.0831], ["N", "8c", -0.0003, 0.5083, 0.826], ["H", "8c", 0.0821, 0.5336, 0.226], ["H", "8c", 0.0835, 0.6034, 0.8024], ["S", "8c", 0.1243, 0.1552, 0.3624], ["O", "8c", 0.0067, 0.7117, 0.6145], ["O", "8c", 0.225, 0.0912, 0.4416], ["O", "8c", 0.2461, 0.207, 0.2869]], "relaxed_in": "r²SCAN", "starting_structure": "a measured one from the Crystallography Open Database"}, "values": {"band_gap_eV": 7.19, "gap_type": "indirect", "valence_top_at": "near k = (0.42, 0, 0)", "conduction_bottom_at": "Γ", "least_direct_gap_eV": 7.27, "least_direct_gap_at": "Γ", "band_gap_with_spin_orbit_eV": 7.19}, "ground_state": {"method": "r²SCAN", "program": "dft", "energy_above_hull_meV_per_atom": 64, "band_gap_eV": 6.08, "magnetic_order": "none"}, "notes_on_the_results": {"notes": ["Spin–orbit coupling doesn't change the gap in r²SCAN on this structure, and so is taken not to change HSE06's."], "on_the_method": {"known_error": "In our tests on 19 crystals other than halides to which it gave over 6 eV, HSE06 missed the measured gap, mostly an edge of absorption, by 0.65 eV on average, and was usually too narrow."}}, "run_times": {"this_property": ["HSE06 single point with band energies (64 atoms, 8 k-points, bands at 5 k-points): 38 s on 32 vCPUs (AMD EPYC).", "r²SCAN+SOC single point with band energies (64 atoms, 18 k-points, with a search for the band edges over many further k-points): 49 s on 16 vCPUs (AMD EPYC).", "Together these used 33 vCPU-minutes.", "Of these, the runs added for a study of the band edges with spin–orbit coupling (methods run: r²SCAN+SOC) used 13 vCPU-minutes.", "A calculation may also rest on runs that weren't added for it."]}}